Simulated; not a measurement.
{"formula": "SrAuZn3", "space_group": "I4mm", "property": "electric field gradients and quadrupole couplings", "method": {"name": "r²SCAN", "program": "dft", "known_error": "These runs use's own PAW data, which differ from the ground state's."}, "notes": ["The gradients are for atoms at rest. Vzz is the tensor's principal value of largest size. A coupling is the size of eQVzz/h, for the isotope's tabulated quadrupole moment Q (Stone, IAEA, INDC(NDS)-0833, 2021). A site's number counts its element's sites in the structure's order.", "Spin–orbit coupling is left out, which can move the gradients at and beside Au. In our tests it moved some heavy elements' by next to nothing, and Bi's in Bi₂Se₃ by over half."], "caution": "Some of these results are doubtful; see the notes after them.", "structure": {"cell": {"a": 4.332, "c": 10.983}, "sites": [["Sr", "2a", 0, 0, 0], ["Au", "2a", 0, 0, 0.3855], ["Zn", "2a", 0, 0, 0.6227], ["Zn", "4b", 0, 0.5, 0.2479]], "relaxed_in": "r²SCAN", "starting_structure": "a calculated one from the Alexandria database"}, "values": {"sites": {"Sr": {"Vzz_1e21_V_per_m2": 3.31, "asymmetry": 0.0, "isotope": "87Sr", "quadrupole_coupling_size_MHz": 24.4, "highest_NQR_line_MHz": 4.06}, "Au": {"Vzz_1e21_V_per_m2": -9.26, "asymmetry": 0.0, "Vzz_axis": "along c (towards a neighbouring Zn)", "isotope": "197Au", "quadrupole_coupling_size_MHz": 122, "highest_NQR_line_MHz": 61.2}, "Zn1": {"Vzz_1e21_V_per_m2": -1.72, "asymmetry": 0.0, "isotope": "67Zn", "quadrupole_coupling_size_MHz": 5.08, "highest_NQR_line_MHz": 1.52}, "Zn2": {"Vzz_1e21_V_per_m2": 0.67, "asymmetry": 0.89, "isotope": "67Zn", "quadrupole_coupling_size_MHz": 1.97, "highest_NQR_line_MHz": 0.531}}}, "ground_state": {"method": "r²SCAN", "program": "dft", "energy_above_hull_meV_per_atom": 33, "magnetic_order": "none"}, "notes_on_the_results": {"notes": ["By Löwdin's projections in the DFT code, Au's d orbitals hold 9.74 electrons, and dxy + dx²−y² − (dxz + dyz)/2 − dz² is −0.01, with z along the axis of Vzz. These counts move charge from anions to cations, so they compare only between sites with like neighbours, and to about 0.03 electron. A positive imbalance makes Vzz more positive, but uneven p orbitals, which aren't counted, often outweigh it.", "The gradient at Au is less sure than the known error says. Those of linear gold(I) were 11 to 38% too small, and those of square-planar gold(III) up to 1.9 mm/s off, most of all where the measured one is near zero.", "At Sr, Zn1 and Zn2, a coarser mesh of k-points may change the gradient by up to a quarter, or by 0.04 × 10²¹ V/m² where it is small.", "Where the asymmetry is near 1, Vzz's sign and axis say little."]}, "run_times": {"this_property": ["r²SCAN single point with electric field gradients (5 atoms, 4,000 k-points): 32 s on 4 vCPUs (Intel Xeon).", "r²SCAN single point with electric field gradients on a coarser k-mesh as a check (5 atoms, 1,944 k-points): 30 s on 4 vCPUs (Intel Xeon).", "r²SCAN single point (5 atoms, 864 k-points): 22 s on 4 vCPUs (AMD EPYC).", "Together these used 5.6 vCPU-minutes."]}}